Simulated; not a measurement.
{"material": "amorphous Bi₇₀Nb₁₄Ta₉Ti₇ oxide", "nominal_atomic_percent": {"Bi": 25.32, "Nb": 5.06, "O": 63.83, "Ta": 3.25, "Ti": 2.53}, "how_its_cells_were_made": "The learned potential PET-MAD-S 1.6 cooled 6 melts of about 101 atoms (starting temperature 3700 to 4000 K) at 82 to 88 K/ps, with its pressure corrected to DFT's, to 45% of their starting temperature, and then to 300 K in a few ps. VASP, in r²SCAN+rVV10 without spin, then relaxed each glass's atoms and volume at 0 K. Springs kept the hot anions from pairing. So fast a quench leaves more disorder than a real glass has, and the composition may really crystallise or unmix.", "cell": "Number 1 of 6. One cell's values scatter about the glass's.", "atoms_in_the_cell": {"Bi": 26, "Nb": 5, "O": 65, "Ta": 3, "Ti": 3}, "structure": {"method": "A learned potential's quench, last relaxed in r²SCAN+rVV10 by our DFT code.", "cubic_cell_side_angstrom": 11.887, "positions_angstrom": {"Bi": [[9.16, 4.34, 8.89], [2.39, 4.81, 7.65], [11.69, 5.5, 0.43], [6.53, 5.62, 4.57], [11.34, 10.77, 9.76], [10.97, 2.16, 6.62], [3.8, 11.76, 10.38], [10.26, 11.31, 2.96], [9.88, 2.06, 11.71], [8.84, 7.99, 4.9], [4.31, 2.46, 5.3], [7.42, 6.98, 11.35], [3.2, 4.5, 11.63], [8.08, 2.66, 3.86], [1.36, 0.3, 1.09], [8.26, 9.92, 8.37], [7.55, 10.95, 11.79], [6.17, 7.46, 8.0], [2.33, 11.3, 4.67], [4.61, 1.22, 2.09], [6.33, 10.89, 3.9], [3.38, 7.53, 5.31], [0.03, 7.72, 7.85], [1.38, 8.58, 11.46], [0.66, 8.37, 3.18], [7.96, 1.31, 7.56]], "Nb": [[1.85, 4.59, 3.73], [0.81, 2.74, 10.14], [11.05, 10.66, 6.34], [3.5, 6.84, 1.95], [9.87, 8.64, 0.88]], "O": [[7.47, 3.5, 7.79], [1.5, 3.24, 0.05], [10.88, 1.31, 2.08], [7.88, 8.69, 0.66], [6.93, 5.72, 9.09], [2.56, 1.4, 9.54], [3.54, 11.64, 7.61], [2.0, 6.59, 3.66], [10.28, 3.65, 1.18], [5.53, 3.47, 9.97], [0.65, 11.69, 7.48], [0.17, 4.93, 2.44], [9.51, 6.88, 11.87], [0.56, 4.83, 5.11], [4.69, 6.84, 0.6], [11.68, 7.6, 1.21], [7.81, 1.21, 0.4], [6.75, 0.99, 3.77], [1.98, 6.13, 0.25], [4.5, 11.4, 4.93], [10.58, 6.94, 5.35], [3.5, 0.94, 0.3], [1.32, 2.81, 3.21], [4.82, 3.0, 7.23], [9.88, 8.71, 2.75], [2.36, 8.41, 1.75], [8.2, 3.3, 10.7], [5.66, 11.3, 1.88], [11.13, 9.31, 11.38], [11.07, 3.66, 10.31], [9.58, 9.88, 5.38], [0.1, 1.16, 10.88], [9.88, 0.07, 7.21], [4.89, 8.95, 6.21], [5.64, 2.91, 0.84], [7.63, 8.29, 9.71], [2.38, 1.74, 6.14], [11.59, 11.68, 4.85], [0.75, 2.48, 8.18], [10.38, 9.56, 8.17], [0.32, 9.15, 6.32], [6.23, 3.58, 4.49], [8.73, 1.98, 5.73], [9.42, 10.68, 0.96], [8.94, 11.09, 10.12], [0.21, 10.52, 2.28], [1.92, 6.85, 7.37], [1.92, 4.44, 9.71], [7.94, 7.98, 6.92], [5.85, 0.81, 10.47], [4.21, 5.49, 8.48], [5.68, 10.09, 8.62], [0.9, 9.06, 9.25], [3.32, 4.33, 4.95], [2.78, 11.84, 2.71], [10.52, 3.32, 4.17], [1.84, 10.7, 11.47], [8.65, 5.13, 4.63], [9.73, 2.32, 8.41], [4.6, 7.23, 3.47], [3.19, 4.88, 2.16], [5.99, 5.68, 6.56], [6.66, 11.41, 6.37], [10.41, 4.41, 6.86], [2.47, 9.19, 4.41]], "Ta": [[6.55, 2.37, 11.24], [5.06, 10.66, 6.98], [5.74, 4.32, 8.3]], "Ti": [[10.52, 5.07, 5.21], [11.4, 3.06, 2.64], [2.02, 0.96, 7.72]]}}, "density": {"method": "The volume that VASP's r²SCAN+rVV10 gave after the learned potential's quench.", "known_error": "It was 4% from the measured density (root mean square) in 45 oxide glasses and dense films.", "g_per_cm3": 7.54}, "thermal_conductivity": {"method": "Calculated by the harmonic theory of Allen and Feldman, in r²SCAN+rVV10 without spin, by our plane-wave PAW DFT code. That relaxed the cell's atoms again at its volume, to 0.003 eV/Å, and found its force constants by perturbation theory, at 500 eV and Γ. They were interpolated to 4×4×4 wavevectors, with the long-ranged forces of the Born charges. A mode's diffusivity sums its couplings to the others by the heat flux, and we gave that sum's delta function a Gaussian's standard deviation of 0.84 meV, which is four spacings of the lower half of the modes. The modes have Bose–Einstein statistics, and the structure is frozen at every temperature. Anharmonicity, the long free paths of sound waves, any electrons' heat and a film's interfaces are left out.", "known_error": "It usually reads low, and it failed its check on films. For about 55 bulk oxide glasses at room temperature, it gave a median 0.8 of the measured value, and 0.65 to 1.1 for eight in ten. About a quarter of those were measured as diffusivities, which we multiplied by our own heat capacities. For 19 oxide and nitride films the median was 0.8 too, but that range was 0.5 to 1.6, and it predicted the changes between one laboratory's films no better than assuming none. In–Zn and In–Ga–Zn oxides read 0.45 to 0.75, and no oxide of Hf or Zr could be checked. Other temperatures are nearly unchecked, and the cold values can be much lower still, as Si₃N₄'s was at 100 K.", "at_300_k_w_per_m_k": 0.515, "along_x_y_and_z_at_300_k_w_per_m_k": [0.524, 0.509, 0.514], "by_temperature_w_per_m_k": {"100 K": 0.274, "150 K": 0.365, "200 K": 0.433, "250 K": 0.481, "300 K": 0.515, "400 K": 0.558, "500 K": 0.581, "600 K": 0.596}}, "dielectric_response": {"method": "Perturbation theory in r²SCAN+rVV10 by our DFT code, on a shifted 2×2×2 mesh, with the ions' part from the harmonic modes at Γ. One soft mode can dominate that part in a cell.", "known_error": "These weren't themselves checked against measurements. In 356 oxide cells both constants were a median 2% above those of a method in VASP, whose static constant erred by about 25% against measured oxides. That one was 1.6 to 1.8 times too high for five of nine films with much La or Zr, and only 0.4 to 0.6 of the four highest measured constants, those of Nb₂O₅, SrTa₂O₆, LaLuO₃ and a bismuth borate.", "electronic_dielectric_constant": 4.98, "static_dielectric_constant": 32.2, "mean_born_charges_e": {"Bi": 4.14, "Nb": 5.95, "O": -2.61, "Ta": 5.85, "Ti": 4.87}}, "run_times": ["r²SCAN+rVV10 relaxation, perturbation theory with a field and Allen–Feldman sums in our DFT code (102 atoms): 693 s on 16 vCPUs (AMD EPYC)."]}